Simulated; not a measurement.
{"formula": "Nb3Sb2Te5", "space_group": "I-43m", "property": "band gap under pressure", "method": {"name": "r²SCAN, from cells of slightly less and more volume with the shape and atoms relaxed, at 0 K", "program": "dft", "known_error": "In our tests of r²SCAN on nine mostly stiff crystals without moments, the gap's dE/d ln V was on average 1.0 eV from the measured one and its dE/dP 7 meV per GPa, though a soft crystal's error per GPa can be many times that."}, "notes": ["The slopes leave out spin–orbit coupling, which can change them."], "caution": "Some of these results are doubtful; see the notes after them.", "values": {"gap_slope_with_pressure_meV_per_GPa": 8.9, "gap_slope_with_log_volume_eV": -0.88, "least_direct_gap_slope_with_log_volume_eV": null, "hydrostatic_bulk_modulus_GPa": 98.3}, "structure": {"cell": {"a": 9.892}, "sites": [["Nb", "12e", 0.3429, 0, 0], ["Sb", "8c", 0.1659, 0.1659, 0.1659], ["Te", "8c", 0.3368, 0.3368, 0.3368], ["Te", "12d", 0.25, 0.5, 0]], "relaxed_in": "r²SCAN", "starting_structure": "a calculated one from the Materials Project"}, "ground_state": {"method": "r²SCAN", "program": "dft", "energy_above_hull_meV_per_atom": 6, "band_gap_eV": 1.05, "band_gap_with_spin_orbit_eV": 0.97, "magnetic_order": "none"}, "notes_on_the_results": {"notes": ["With 2% less and more volume (steps of 0.02 in ln V), and the shape and atoms relaxed, the pressure changes by +2.06 and −1.88 GPa, which is a bulk modulus of 98.3 GPa.", "The r²SCAN gap changes by +18 meV when squeezed and by −17 meV when stretched, so dE/d ln V is −0.88 eV and dE/dP is 8.9 meV per GPa.", "The least direct gap changes by +12 meV when squeezed and by −24 meV when stretched. Those make no single slope. The squeezed side alone gives a dE/d ln V of −0.60 eV and the stretched side −1.19, and neither counts as a result.", "A slope of under 1 eV in the volume is within the method's error, so even its sign is unsure.", "The remaining notes are on the crystal's structure and ground state.", "Without spin–orbit coupling, a narrow gap in r²SCAN of a compound of Sb, Te, Hg or Tl can be too wide as well as too narrow."]}, "run_times": {"this_property": ["r²SCAN relaxation in a fixed cell, 3 runs (20 atoms, 5×5×5 k-mesh): from 17 s (3 steps) to 32 s (5 steps) on 16 vCPUs (AMD EPYC), summing to 71 s.", "r²SCAN single point with band energies, 3 runs (20 atoms, 3×3×3 k-mesh): from 19 s (bands at 11 k-points) to 25 s (bands at 12 k-points) on 4 vCPUs (AMD EPYC), summing to 65 s.", "Together these used 23 vCPU-minutes."]}}